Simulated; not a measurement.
{"formula": "RbSn2(PO4)3", "space_group": "R-3", "property": "point defect", "of": {"defect": "Sn vacancy", "site": ["Sn", "6c", 0, 0, 0.3443]}, "method": {"name": "HSE06 supercell at one k-point, with the atoms held where r²SCAN left them after a search in PBEsol, and corrected for its size", "program": "VASP 6.6.1, with our DFT code for the band gap and the permittivities, and pydefect 0.10.1 for the correction", "known_error": "This sort of defect wasn't checked systematically, but donors' levels deeper than 0.1 eV were 0.3 eV from measured ones on average, and anion vacancies' 0.5 eV; it binds localised holes less deeply than our study in r²SCAN, by up to 2 eV in the widest gaps."}, "notes": ["Each charge's spin was chosen at a k-point that splits degenerate levels, and in PBEsol unless another came close there, so a higher one may be the true one. Only the nearest neighbours are listed, so longer bonds may be left out.", "The remaining notes are on the crystal's structure and ground state.", "The gap in r²SCAN is typically 20 to 30% too narrow, by our tests."], "caution": "Some of these results are doubtful; see the notes after them.", "values": {"host_band_gap_eV": 5.7, "stable_charges": null, "transition_levels": [{"charges": "+1/0", "above_valence_band_eV": null, "below_conduction_band_eV": null}, {"charges": "0/-2", "above_valence_band_eV": null, "below_conduction_band_eV": null}, {"charges": "-2/-3", "above_valence_band_eV": 3.41, "below_conduction_band_eV": 2.29}, {"charges": "-3/-4", "above_valence_band_eV": 3.52, "below_conduction_band_eV": 2.18}]}, "structure": {"cell": {"a": 8.332, "c": 24.115}, "sites": [["Rb", "3a", 0, 0, 0], ["Rb", "3b", 0, 0, 0.5], ["Sn", "6c", 0, 0, 0.1493], ["Sn", "6c", 0, 0, 0.3443], ["P", "18f", 0.0017, 0.2894, 0.2505], ["O", "18f", 0.0299, 0.8265, 0.0955], ["O", "18f", 0.0392, 0.2174, 0.1965], ["O", "18f", 0.0743, 0.8557, 0.3964], ["O", "18f", 0.0896, 0.8593, 0.7042]], "relaxed_in": "r²SCAN", "starting_structure": "a measured one from the Crystallography Open Database"}, "ground_state": {"method": "r²SCAN", "program": "our DFT code", "energy_above_hull_meV_per_atom": 0, "magnetic_order": "none"}, "notes_on_the_results": {"notes": ["Charges from +4 to −4 were calculated, in a supercell of 108 atoms whose images lie 9.4 Å apart. There, at one mean-value k-point, away from Γ, VASP relaxed 77 defect structures with PBEsol, and then, with r²SCAN, the best at each charge that the defect held. A relaxation stops, often at its first step in the second functional, once it is predicted to gain under 4 meV more in the first or 8 meV in the second, and that gain is counted. One that runs out of steps may have up to 50 meV left. The size correction (after Kumagai and Oba) uses a static permittivity of 6.7. Of two sites it is on the one that is lowest at a charge of −4, by 0.28 eV in PBEsol. Its other charges were started only there, and on another site its levels may differ.", "VASP then ran HSE06 on five of the defect's structures and on the perfect cell, with the atoms held. Those are the states that were stable in r²SCAN or might become so, and the hybrid hasn't tested any other charge. The valence-band top is the perfect cell's highest level, moved by r²SCAN's step from its k-point to the true top, and the gap of 5.7 eV is HSE06's by our DFT code. These values leave out spin–orbit coupling, which hardly changes the ground state's gap.", "As the Fermi level rises through the gap, the defect's charge seems to go from +1 to 0, then −2, then −3, then −4. (+1/0) isn't settled, and came out 1.94 eV above the valence-band top and 3.76 eV below the conduction-band bottom. (0/−2) isn't settled: at a charge of −1, its hole might trap itself in so polar a crystal, and no distortion that would trap it was calculated. Whatever that state's energy, the charges 0 and −2 cross 2.57 eV above the valence-band top and 3.14 eV below the conduction-band bottom. The charge of 0 may not be stable at all, since the state at a charge of −1 may lie lower. (−2/−3) lies 3.41 eV above the valence-band top and 2.29 eV below the conduction-band bottom. (−3/−4) lies 3.52 eV above the valence-band top and 2.18 eV below the conduction-band bottom.", "Counting from the valence-band top, the study from r²SCAN's energies, in the same gap, has (+1/0) at 1.84 eV; (0/−3) unsettled at 2.56 eV; (−3/−4) at 4.50 eV. That study's energy at a charge of −3 isn't plain r²SCAN's, whose self-interaction tends to spread a carrier. The trapped hole's energy is taken from its orbital, as calculated in the same structure without that carrier. Not all of that study's levels are settled.", "At a charge of −4, one O atom nearby moves 1.1 Å, and then has 1 P at 1.55 Å and 1 Sn at 1.98 Å, while 3 other O atoms move 0.7 to 0.9 Å away from the site. At a charge of −3, with one unpaired electron and 74% of the atoms' spin on one O, one O atom nearby moves 1.1 Å away from the site, and then has 1 P at 1.55 Å and 1 Sn at 1.98 Å, while 3 other O atoms move 0.7 to 0.9 Å away from the site. At a charge of −2, one O atom nearby moves 1.2 Å, and then has 1 O at 1.50 Å and 1 P at 1.64 Å, while 4 other O atoms move 0.6 to 0.7 Å. At a charge of 0, with two unpaired electrons and 59% of the atoms' spin on one O, one O atom nearby moves 2.3 Å towards the site, and then has 1 P at 1.47 Å, while one other O atom moves 2.2 Å, and two O have formed a bond of 1.34 Å. At a charge of +1, with one unpaired electron and 69% of the atoms' spin on one O, one O atom nearby moves 1.9 Å towards the site, and then has 1 P at 1.47 Å, while one other O atom moves 1.9 Å, and 3 atoms have between them formed 2 O–O bonds of 1.48 Å.", "At a charge of +1, HSE06 leaves a force of 1.9 eV/Å, net of any in the perfect cell, on an atom, so that state might gain up to some tenths of an eV by relaxing. With self-interaction taken out, the study in r²SCAN traps a hole 4.50 eV from the valence-band top, at a charge of −3. Methods can differ by half an eV or more on such a carrier, even on one structure.", "At a charge of +2, 0, −1 and −2 at least one starting structure didn't settle, or rearranged the whole cell, and is left out. At a charge of −2 or above, the vacancy's holes can bond the anions around it in many ways. So further starting structures brought those anions together, or moved one towards the empty site. The most promising new structures, if any, were also relaxed in r²SCAN, and count where it finds them clearly lower. A still lower one isn't ruled out.", "The charge −3 is stable by only 0.05 eV, which is within this method's error, so it may not be stable at all. HSE06 often makes so wide a gap too narrow, by a few tenths of an eV or, in the widest, by over 2 eV, so levels may lie further from one edge or both than is given, and one just inside the true gap may be missed."]}, "run_times": {"this_property": ["Our DFT code, r²SCAN single point (36 atoms, 25 k-points): 11 s on 4 vCPUs (AMD EPYC).", "Our DFT code, HSE06 single point (36 atoms, 16 k-points): 59 s on 16 vCPUs (AMD EPYC).", "Our DFT code, r²SCAN single point with band energies (36 atoms, 50 k-points, bands at 4 k-points): 9 s on 16 vCPUs (AMD EPYC).", "Our DFT code, r²SCAN DFPT Γ-point phonons, permittivity and Born charges with their ground state (36 atoms, 25 k-points, further k-points of its own for the field's response): 83 s on 16 vCPUs (AMD EPYC).", "pydefect, finite-size charge corrections, 92 runs: 2 to 5 s each on 4 vCPUs, summing to 4.6 min.", "Its runs, timed or not, include those on the perfect crystal, and the semilocal search for the defect's structures."]}}